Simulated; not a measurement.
{"material": "ZnTe/AlAs₀.₁₈₇₅Sb₀.₈₁₂₅ on GaSb(110)", "family": "junctions between semiconductors of different families", "design": {"substrate": "GaSb", "face": "110", "first": "ZnTe", "second": "AlAs0.1875Sb0.8125"}, "junction": "ZnTe/AlAs₀.₁₈₇₅Sb₀.₈₁₂₅ on GaSb(110)", "substrate": "GaSb", "face": "110", "method": "VASP. Each layer is strained to the substrate's lattice and relaxed in r²SCAN+rVV10. Its band edges are HSE06's, plus the shift that spin–orbit coupling gives the valence edge in r²SCAN. A superlattice of the two, relaxed in r²SCAN, lines them up. An alloy's conduction edge is the centre of its lowest unfolded valley. Its valence edge comes from the centre of its cell's three top levels, split again by the standard three-band formula, with its parents' calculated splitting under this strain and the cell's own strength of spin–orbit coupling.", "check_against_measurements": {"summary": "Against 14 measured junctions between families, the barrier for holes missed by 0.38 eV on average and by up to 0.75. Ten have germanium or its tin alloy as one side, six of them from one laboratory, and all ten steps came out too large in size. Only two join a III–V to a II–VI, and both came out about 0.2 eV too small. The other two, with silicon and copper chloride, came out 0.6 eV too small, and silicon-rich layers were left out of these rules after that was seen. Ten were measured on (001), where the offset depends on the interface's make-up, and all were calculated on (110). Barriers for electrons missed by 0.34 on average, their changes were no better than predicting none, and the gaps weren't scored.", "properties": {"barrier for holes": {"bar": "missed, with values 0.38 eV off on average against a bar of 0.34, though its error in a change is 0.17 where predicting no change has 0.49", "least_change_taken_as_resolved": "0.65 eV"}}, "failed": {"barrier for electrons": "an error in a change of 0.34 eV, against a bar of 0.17 and 0.33 for predicting no change"}}, "limits": "The atoms are at rest and the interfaces abrupt. Each layer is taken as coherent and uniform, whether or not it could be grown so. This method's gaps are mostly too small, by up to about 0.3 eV in cubic III–V compounds, 0.5 in cubic II–VI ones and 0.9 in ZnO, so it can close a narrow gap that is really open. Real interfaces between families mix and dope each other, which is left out. Against the centre of the top levels in cells of 256 atoms, in r²SCAN without spin–orbit coupling, an alloy's valence edge was mostly within 0.04 eV, but up to 0.12 too low in alloys of very unlike anions, whose highest, partly localised level lay up to 0.18 above it. The small cell also mixes the valleys, so the conduction edge can lie 0.3 eV above the cell's lowest level, and is then uncertain by about 0.1.", "definition": "A barrier is the step in energy that a carrier meets in passing from the first layer into the second, as the mean of the superlattice's two interfaces. For electrons it is the second layer's conduction edge less the first's, and for holes the first layer's valence edge less the second's.", "barriers_eV": {"HSE06": {"electrons": -0.13, "holes": -0.436}, "HSE06 with spin–orbit coupling": {"electrons": -0.13, "holes": -0.334}}, "alignment_as_calculated": "of type I, with both carriers in the second layer, though its smaller barrier is near enough to zero for the method's error to change the type", "first_layer": {"material": "ZnTe", "cell": "four atoms", "unstrained_a_by_Vegards_law_A": 6.087, "mean_strain_in_plane_percent": 0.36, "strain_along_growth_axis_percent": -0.27, "mean_tensile_stress_in_plane_GPa": 0.4, "mean_bond_lengths_A": {"Zn–Te": 2.64}, "band_gap_eV": {"HSE06": 2.219, "HSE06 with spin–orbit coupling": 1.953}, "HSE06_valleys_above_conduction_edge_eV": {"Γ": [0.0], "L": [0.4, 0.4, 0.45, 0.45], "Δ": [0.72, 0.72, 0.74], "X": [0.8, 0.8, 0.8]}, "r2SCAN_splitting_of_top_two_valence_bands_eV": 0.023, "structure_before_relaxing": {"cell_A": [[4.32, 0.0, 0.0], [0.0, 6.109, 0.0], [0.0, 0.0, 4.295]], "symbols": ["Zn", "Te", "Zn", "Te"], "positions_A": [[0.0, 0.0, 1.074], [0.0, 1.527, 3.221], [2.16, 3.054, 3.221], [2.16, 4.582, 1.074]]}, "structure_after_relaxing": {"cell_A": [[4.32, 0.0, 0.0], [0.0, 6.109, 0.0], [0.0, 0.0, 4.293]], "symbols": ["Zn", "Te", "Zn", "Te"], "positions_A": [[0.0, -0.002, 1.073], [-0.0, 1.529, 3.219], [2.16, 3.053, 3.219], [2.16, 4.583, 1.073]]}}, "second_layer": {"material": "AlAs0.1875Sb0.8125", "cell": "one special quasirandom structure of 32 atoms", "unstrained_a_by_Vegards_law_A": 6.071, "mean_strain_in_plane_percent": 0.63, "strain_along_growth_axis_percent": -0.36, "mean_tensile_stress_in_plane_GPa": 0.8, "mean_bond_lengths_A": {"Al–As": 2.512, "Al–Sb": 2.667}, "band_gap_eV": {"HSE06": 1.653, "HSE06 with spin–orbit coupling": 1.489}, "HSE06_valleys_above_conduction_edge_eV": {"X": [0.03, 0.01, 0.0], "Δ": [0.06, 0.02, 0.05], "L": [0.19, 0.19, 0.28, 0.27], "Γ": [0.37]}, "splitting_of_top_two_valence_bands_from_its_parents_under_this_strain_eV": 0.051, "small_cells_own_highest_level_above_the_valence_edge_eV": 0.015, "structure_before_relaxing": {"cell_A": [[8.639, 0.0, 0.0], [0.0, 12.218, 0.0], [0.0, 0.0, 8.554]], "symbols": ["Al", "As", "Al", "As", "Al", "Sb", "Al", "Sb", "Al", "As", "Al", "Sb", "Al", "Sb", "Al", "Sb", "Al", "Sb", "Al", "Sb", "Al", "Sb", "Al", "Sb", "Al", "Sb", "Al", "Sb", "Al", "Sb", "Al", "Sb"], "positions_A": [[0.0, 0.0, 1.069], [0.0, 1.527, 3.208], [2.16, 3.054, 3.208], [2.16, 4.582, 1.069], [0.0, 0.0, 5.346], [0.0, 1.527, 7.484], [2.16, 3.054, 7.484], [2.16, 4.582, 5.346], [0.0, 6.109, 1.069], [0.0, 7.636, 3.208], [2.16, 9.164, 3.208], [2.16, 10.691, 1.069], [0.0, 6.109, 5.346], [0.0, 7.636, 7.484], [2.16, 9.164, 7.484], [2.16, 10.691, 5.346], [4.32, 0.0, 1.069], [4.32, 1.527, 3.208], [6.48, 3.054, 3.208], [6.48, 4.582, 1.069], [4.32, 0.0, 5.346], [4.32, 1.527, 7.484], [6.48, 3.054, 7.484], [6.48, 4.582, 5.346], [4.32, 6.109, 1.069], [4.32, 7.636, 3.208], [6.48, 9.164, 3.208], [6.48, 10.691, 1.069], [4.32, 6.109, 5.346], [4.32, 7.636, 7.484], [6.48, 9.164, 7.484], [6.48, 10.691, 5.346]]}, "structure_after_relaxing": {"cell_A": [[8.639, 0.0, 0.0], [0.0, 12.218, 0.0], [0.0, 0.0, 8.554]], "symbols": ["Al", "As", "Al", "As", "Al", "Sb", "Al", "Sb", "Al", "As", "Al", "Sb", "Al", "Sb", "Al", "Sb", "Al", "Sb", "Al", "Sb", "Al", "Sb", "Al", "Sb", "Al", "Sb", "Al", "Sb", "Al", "Sb", "Al", "Sb"], "positions_A": [[0.003, 0.089, 1.175], [0.026, 1.566, 3.188], [2.061, 3.057, 3.114], [2.113, 4.585, 1.116], [0.018, 0.11, 5.236], [0.02, 1.554, 7.499], [2.133, 3.166, 7.599], [2.123, 4.58, 5.319], [0.095, 6.099, 1.168], [0.02, 7.605, 3.181], [2.054, 9.067, 3.205], [2.121, 10.695, 1.108], [0.008, 6.19, 5.238], [0.017, 7.604, 7.502], [2.139, 9.184, 7.484], [2.122, 10.696, 5.304], [4.321, -0.03, 1.091], [4.304, 1.569, 3.192], [6.589, 2.965, 3.199], [6.507, 4.593, 1.106], [4.306, -0.005, 5.325], [4.295, 1.561, 7.503], [6.497, 3.077, 7.489], [6.52, 4.586, 5.306], [4.205, 5.989, 1.097], [4.305, 7.62, 3.188], [6.591, 9.045, 3.189], [6.522, 10.695, 1.107], [4.316, 6.077, 5.328], [4.302, 7.61, 7.51], [6.501, 9.159, 7.499], [6.52, 10.695, 5.306]]}}, "superlattice_before_relaxing": {"cell_A": [[8.639, 0.0, 0.0], [0.0, 12.218, 0.0], [0.0, 0.0, 34.279]], "symbols": ["Zn", "Te", "Zn", "Te", "Zn", "Te", "Zn", "Te", "Zn", "Te", "Zn", "Te", "Zn", "Te", "Zn", "Te", "Zn", "Te", "Zn", "Te", "Zn", "Te", "Zn", "Te", "Zn", "Te", "Zn", "Te", "Zn", "Te", "Zn", "Te", "Zn", "Te", "Zn", "Te", "Zn", "Te", "Zn", "Te", "Zn", "Te", "Zn", "Te", "Zn", "Te", "Zn", "Te", "Zn", "Te", "Zn", "Te", "Zn", "Te", "Zn", "Te", "Zn", "Te", "Zn", "Te", "Zn", "Te", "Zn", "Te", "Al", "As", "Al", "As", "Al", "Sb", "Al", "Sb", "Al", "As", "Al", "Sb", "Al", "Sb", "Al", "Sb", "Al", "Sb", "Al", "Sb", "Al", "Sb", "Al", "Sb", "Al", "Sb", "Al", "Sb", "Al", "Sb", "Al", "Sb", "Al", "As", "Al", "As", "Al", "Sb", "Al", "Sb", "Al", "As", "Al", "Sb", "Al", "Sb", "Al", "Sb", "Al", "Sb", "Al", "Sb", "Al", "Sb", "Al", "Sb", "Al", "Sb", "Al", "Sb", "Al", "Sb", "Al", "Sb"], "positions_A": [[0.0, 12.216, 1.073], [0.0, 1.529, 3.219], [2.16, 3.053, 3.219], [2.16, 4.583, 1.073], [0.0, 12.216, 5.366], [0.0, 1.529, 7.512], [2.16, 3.053, 7.512], [2.16, 4.583, 5.366], [0.0, 12.216, 9.658], [0.0, 1.529, 11.804], [2.16, 3.053, 11.804], [2.16, 4.583, 9.658], [0.0, 12.216, 13.951], [0.0, 1.529, 16.097], [2.16, 3.053, 16.097], [2.16, 4.583, 13.951], [0.0, 6.107, 1.073], [0.0, 7.638, 3.219], [2.16, 9.162, 3.219], [2.16, 10.692, 1.073], [0.0, 6.107, 5.366], [0.0, 7.638, 7.512], [2.16, 9.162, 7.512], [2.16, 10.692, 5.366], [0.0, 6.107, 9.658], [0.0, 7.638, 11.804], [2.16, 9.162, 11.804], [2.16, 10.692, 9.658], [0.0, 6.107, 13.951], [0.0, 7.638, 16.097], [2.16, 9.162, 16.097], [2.16, 10.692, 13.951], [4.32, 12.216, 1.073], [4.32, 1.529, 3.219], [6.48, 3.053, 3.219], [6.48, 4.583, 1.073], [4.32, 12.216, 5.366], [4.32, 1.529, 7.512], [6.48, 3.053, 7.512], [6.48, 4.583, 5.366], [4.32, 12.216, 9.658], [4.32, 1.529, 11.804], [6.48, 3.053, 11.804], [6.48, 4.583, 9.658], [4.32, 12.216, 13.951], [4.32, 1.529, 16.097], [6.48, 3.053, 16.097], [6.48, 4.583, 13.951], [4.32, 6.107, 1.073], [4.32, 7.638, 3.219], [6.48, 9.162, 3.219], [6.48, 10.692, 1.073], [4.32, 6.107, 5.366], [4.32, 7.638, 7.512], [6.48, 9.162, 7.512], [6.48, 10.692, 5.366], [4.32, 6.107, 9.658], [4.32, 7.638, 11.804], [6.48, 9.162, 11.804], [6.48, 10.692, 9.658], [4.32, 6.107, 13.951], [4.32, 7.638, 16.097], [6.48, 9.162, 16.097], [6.48, 10.692, 13.951], [0.003, 0.089, 18.345], [0.026, 1.566, 20.358], [2.061, 3.057, 20.284], [2.113, 4.585, 18.287], [0.018, 0.11, 22.406], [0.02, 1.554, 24.669], [2.133, 3.166, 24.769], [2.123, 4.58, 22.49], [0.095, 6.099, 18.338], [0.02, 7.605, 20.352], [2.054, 9.067, 20.375], [2.121, 10.695, 18.278], [0.008, 6.19, 22.408], [0.017, 7.604, 24.672], [2.139, 9.184, 24.654], [2.122, 10.696, 22.474], [4.321, 12.188, 18.261], [4.304, 1.569, 20.362], [6.589, 2.965, 20.369], [6.507, 4.593, 18.277], [4.306, 12.213, 22.495], [4.295, 1.561, 24.673], [6.497, 3.077, 24.659], [6.52, 4.586, 22.476], [4.205, 5.989, 18.267], [4.305, 7.62, 20.358], [6.591, 9.045, 20.36], [6.522, 10.695, 18.278], [4.316, 6.077, 22.498], [4.302, 7.61, 24.68], [6.501, 9.159, 24.67], [6.52, 10.695, 22.476], [0.003, 0.089, 26.899], [0.026, 1.566, 28.913], [2.061, 3.057, 28.839], [2.113, 4.585, 26.841], [0.018, 0.11, 30.961], [0.02, 1.554, 33.224], [2.133, 3.166, 33.324], [2.123, 4.58, 31.044], [0.095, 6.099, 26.892], [0.02, 7.605, 28.906], [2.054, 9.067, 28.93], [2.121, 10.695, 26.832], [0.008, 6.19, 30.962], [0.017, 7.604, 33.226], [2.139, 9.184, 33.208], [2.122, 10.696, 31.029], [4.321, 12.188, 26.816], [4.304, 1.569, 28.916], [6.589, 2.965, 28.924], [6.507, 4.593, 26.831], [4.306, 12.213, 31.049], [4.295, 1.561, 33.227], [6.497, 3.077, 33.214], [6.52, 4.586, 31.03], [4.205, 5.989, 26.822], [4.305, 7.62, 28.912], [6.591, 9.045, 28.914], [6.522, 10.695, 26.832], [4.316, 6.077, 31.053], [4.302, 7.61, 33.235], [6.501, 9.159, 33.224], [6.52, 10.695, 31.031]]}, "superlattice_after_relaxing": {"cell_A": [[8.639, 0.0, 0.0], [0.0, 12.218, 0.0], [0.0, 0.0, 34.279]], "symbols": ["Zn", "Te", "Zn", "Te", "Zn", "Te", "Zn", "Te", "Zn", "Te", "Zn", "Te", "Zn", "Te", "Zn", "Te", "Zn", "Te", "Zn", "Te", "Zn", "Te", "Zn", "Te", "Zn", "Te", "Zn", "Te", "Zn", "Te", "Zn", "Te", "Zn", "Te", "Zn", "Te", "Zn", "Te", "Zn", "Te", "Zn", "Te", "Zn", "Te", "Zn", "Te", "Zn", "Te", "Zn", "Te", "Zn", "Te", "Zn", "Te", "Zn", "Te", "Zn", "Te", "Zn", "Te", "Zn", "Te", "Zn", "Te", "Al", "As", "Al", "As", "Al", "Sb", "Al", "Sb", "Al", "As", "Al", "Sb", "Al", "Sb", "Al", "Sb", "Al", "Sb", "Al", "Sb", "Al", "Sb", "Al", "Sb", "Al", "Sb", "Al", "Sb", "Al", "Sb", "Al", "Sb", "Al", "As", "Al", "As", "Al", "Sb", "Al", "Sb", "Al", "As", "Al", "Sb", "Al", "Sb", "Al", "Sb", "Al", "Sb", "Al", "Sb", "Al", "Sb", "Al", "Sb", "Al", "Sb", "Al", "Sb", "Al", "Sb", "Al", "Sb"], "positions_A": [[0.003, 12.221, 0.999], [0.002, 1.458, 3.223], [2.159, 2.98, 3.226], [2.165, 4.56, 1.085], [0.002, 12.158, 5.384], [0.001, 1.469, 7.535], [2.159, 2.995, 7.529], [2.159, 4.522, 5.375], [0.001, 12.157, 9.688], [-0.002, 1.457, 11.851], [2.158, 2.982, 11.854], [2.158, 4.516, 9.695], [0.006, 12.139, 14.01], [0.025, 1.542, 16.133], [2.149, 3.179, 16.314], [2.165, 4.513, 14.008], [-0.007, 6.112, 0.995], [0.0, 7.561, 3.223], [2.159, 9.078, 3.235], [2.169, 10.672, 1.117], [0.001, 6.046, 5.385], [0.0, 7.575, 7.535], [2.159, 9.097, 7.516], [2.158, 10.63, 5.372], [0.001, 6.045, 9.689], [-0.003, 7.578, 11.842], [2.158, 9.099, 11.802], [2.158, 10.632, 9.661], [0.001, 6.017, 13.977], [0.019, 7.568, 16.134], [2.151, 9.167, 16.152], [2.162, 10.621, 13.951], [4.322, 12.252, 1.018], [4.318, 1.464, 3.246], [6.481, 2.972, 3.236], [6.471, 4.558, 1.111], [4.318, 12.152, 5.392], [4.318, 1.47, 7.536], [6.48, 2.989, 7.517], [6.482, 4.522, 5.372], [4.317, 12.152, 9.682], [4.32, 1.464, 11.831], [6.481, 2.985, 11.802], [6.48, 4.523, 9.664], [4.307, 12.158, 13.984], [4.292, 1.533, 16.12], [6.485, 3.07, 16.157], [6.473, 4.515, 13.943], [4.323, 6.144, 1.013], [4.32, 7.567, 3.245], [6.481, 9.08, 3.233], [6.475, 10.672, 1.109], [4.32, 6.041, 5.393], [4.319, 7.575, 7.537], [6.48, 9.099, 7.52], [6.482, 10.632, 5.372], [4.317, 6.042, 9.686], [4.321, 7.583, 11.829], [6.48, 9.111, 11.823], [6.48, 10.634, 9.67], [4.317, 6.04, 13.966], [4.299, 7.565, 16.131], [6.489, 9.135, 16.191], [6.472, 10.623, 13.989], [0.004, 0.102, 18.382], [0.025, 1.625, 20.349], [2.061, 3.12, 20.284], [2.108, 4.628, 18.297], [0.017, 0.164, 22.392], [0.02, 1.614, 24.646], [2.136, 3.221, 24.749], [2.125, 4.641, 22.483], [0.089, 6.108, 18.386], [0.019, 7.671, 20.343], [2.053, 9.137, 20.356], [2.113, 10.717, 18.229], [0.007, 6.247, 22.394], [0.016, 7.668, 24.65], [2.14, 9.244, 24.647], [2.122, 10.752, 22.466], [4.319, 12.179, 18.288], [4.304, 1.628, 20.334], [6.589, 3.029, 20.353], [6.511, 4.612, 18.236], [4.305, 12.27, 22.469], [4.296, 1.617, 24.648], [6.495, 3.135, 24.651], [6.518, 4.643, 22.467], [4.209, 5.982, 18.31], [4.308, 7.689, 20.333], [6.593, 9.119, 20.345], [6.529, 10.722, 18.238], [4.318, 6.14, 22.473], [4.303, 7.671, 24.656], [6.499, 9.22, 24.658], [6.518, 10.753, 22.468], [0.003, 0.146, 26.87], [0.027, 1.635, 28.869], [2.061, 3.127, 28.797], [2.115, 4.648, 26.805], [0.011, 0.18, 30.905], [-0.002, 1.545, 33.189], [2.15, 3.072, 33.139], [2.118, 4.652, 30.994], [0.095, 6.156, 26.861], [0.024, 7.661, 28.87], [2.055, 9.125, 28.929], [2.123, 10.755, 26.828], [0.005, 6.272, 30.936], [-0.003, 7.671, 33.196], [2.149, 9.199, 33.179], [2.115, 10.762, 31.031], [4.322, 12.249, 26.794], [4.301, 1.635, 28.889], [6.588, 3.03, 28.918], [6.505, 4.654, 26.822], [4.314, 12.26, 31.006], [4.324, 1.554, 33.199], [6.492, 3.082, 33.174], [6.526, 4.652, 31.036], [4.205, 6.051, 26.795], [4.304, 7.672, 28.89], [6.592, 9.092, 28.892], [6.52, 10.754, 26.82], [4.32, 6.141, 31.039], [4.325, 7.683, 33.206], [6.493, 9.214, 33.157], [6.527, 10.762, 30.988]]}, "run_times": ["r²SCAN+rVV10 relaxation of a strained layer in VASP, 2 runs (4 to 32 atoms): 107 to 1,802 s each on 16 vCPUs (AMD EPYC).", "r²SCAN and HSE06 levels of a strained layer in VASP, 2 runs (4 to 32 atoms): 111 to 943 s each on 16 vCPUs (AMD EPYC).", "r²SCAN levels of a strained layer, without and with spin–orbit coupling, in VASP, 2 runs (4 to 32 atoms): 85 to 455 s each on 16 vCPUs (AMD EPYC, Intel Xeon).", "r²SCAN relaxation of the superlattice in VASP (128 atoms): 2,360 s on 60 vCPUs (AMD EPYC)."]}